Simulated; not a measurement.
{"title": "Pd dissolved in TiAl₃", "series": ["Guests in TiAl₃, on the Al site", "Guests in TiAl₃, on the Ti site", "Pd in intermetallic compounds, on a host atom's site"], "method": "Plane-wave PAW DFT in our DFT code, in a neutral periodic cell of the ideal crystal, of fixed size, at 0 K, with no zero-point energy or spin–orbit coupling. The learned potential PET-MAD-S 1.6 proposed starting structures, and gives none of the values. r²SCAN relaxed them with quicker settings: a 2×2×2 k-mesh, a smearing of 0.2 eV, coarser grids, larger cores for a host's late metals, and plane waves that fade out around 390 eV. r²SCAN's energies are single points at those structures, on a 6×6×5 mesh (interpolated from a coarser one) with that cutoff at 390 eV and a search for lower electronic and magnetic states, and are extrapolated from a smearing of 0.1 eV to none. PBEsol, RPBE and optB86b-vdW gave single points on the coarse mesh, with spin only where r²SCAN has moments and with those structures stretched to each one's own lattice, and take r²SCAN's correction for the mesh.", "definitions": "A solution energy is that of putting one guest atom in the crystal, and is positive where that costs energy. The guest comes from face-centred cubic Pd. A removed host atom goes to a reservoir at either of two limits. Each is where the host meets that pure element (hexagonal close-packed Ti; face-centred cubic Al) or, if that comes first, where the other element's vacancies cost nothing. Each method has its own limits, which are named as in r²SCAN. These are outer bounds, which ignore antisites, the host's other compounds and any that the guest would form. A relaxation volume is by how much the defect would swell the crystal at a fixed shape (which the bulk modulus also assumes), from the cell's pressure. The strain energy is roughly what that swelling would take off the solution energy, and hasn't been taken off. A route's highest saddle includes the making of any vacancy, and so is its activation energy in equilibrium, along its easiest direction. Routes and sites that aren't listed aren't compared, and may be lower.", "known_errors": "These solution energies haven't been checked against measurements. In compounds, activation energies were on average 51% off the measured ones, and 9 of 10 were too high. That misses our mark for the values. In tests, a final mesh 1.6 times as dense moved 9 solution energies by 0.03 eV on average (0.9% of their size, and 0.06 eV at most). Cells of twice the size moved 15 solution energies by 0.05 eV on average (1.4% of their size, and 0.19 eV at most). VASP in our DFT code's place moved 9 solution energies by 0.01 eV on average (0.3% of their size, and 0.03 eV at most).", "doubts": ["Some of these results are doubtful; see the notes after them."], "host": {"name": "TiAl₃", "structure": "TiAl₃ type", "space_group": "I4/mmm (139)", "r²SCAN lattice constants, Å": [3.825, 3.825, 8.56], "r²SCAN bulk modulus, GPa": 115, "supercell": "108 sites, at least 11.48 Å from their images", "formation energy, eV per atom": {"r²SCAN": -0.44, "PBEsol": -0.4, "RPBE": -0.39, "optB86b-vdW": -0.4}, "r²SCAN mean Bader charges, e": {"Ti": 0.9, "Al": -0.3}, "r²SCAN chemical potentials, in eV from the pure elements'": {"Ti-rich": {"Ti": 0.0, "Al": -0.58}, "Al-rich": {"Ti": -1.74, "Al": 0.0}}}, "sites": {"on the Ti site": {"solution energy, eV": {"against pure Ti": {"r²SCAN": 0.46, "PBEsol": 0.31, "RPBE": 0.28, "optB86b-vdW": 0.34}, "Ti-rich": {"r²SCAN": 0.46, "PBEsol": 0.31, "RPBE": 0.28, "optB86b-vdW": 0.34}, "Al-rich": {"r²SCAN": -1.29, "PBEsol": -1.31, "RPBE": -1.27, "optB86b-vdW": -1.27}}, "agreement": "r²SCAN, PBEsol, RPBE and optB86b-vdW put its value against pure Ti from 0.28 to 0.46 eV, a spread of 39% of r²SCAN's value.", "in r²SCAN": {"guest's nearest atoms' distances, Å": {"Al": [2.66, 2.66, 2.67, 2.68, 2.89, 2.9, 2.91, 2.91, 2.92, 2.92, 2.93, 2.93]}, "guest's Bader charge, e": -1.74, "guest's Bader volume, Å³": 23.9, "guest's moment, μB": 0.0, "relaxation volume, Å³": -2.0, "those distances in the perfect crystal, Å": {"Al": [2.71, 2.71, 2.71, 2.71, 2.87, 2.87, 2.87, 2.87, 2.87, 2.87, 2.87, 2.87]}, "guest's distance from the site, Å": 0.02, "largest move of a host atom, Å": 0.05, "strain energy of the fixed cell, eV": 0.0, "atoms around the guest (x y z from it, Å)": "Al -1.88 -1.87 -0.01; Al 1.90 -1.87 -0.02; Al -1.88 1.91 -0.01; Al 1.89 1.90 -0.02; Al 0.01 -1.93 2.15; Al -1.95 0.02 2.15; Al 1.96 0.02 2.15; Al 0.01 -1.94 -2.17; Al -1.95 0.02 -2.17; Al 0.01 1.97 2.15; Al 1.96 0.02 -2.17; Al 0.01 1.97 -2.17"}}, "on the Al site": {"solution energy, eV": {"against pure Al": {"r²SCAN": -0.12, "PBEsol": -0.25, "RPBE": -0.23, "optB86b-vdW": -0.19}, "Ti-rich": {"r²SCAN": -0.7, "PBEsol": -0.79, "RPBE": -0.75, "optB86b-vdW": -0.73}, "Al-rich": {"r²SCAN": -0.12, "PBEsol": -0.25, "RPBE": -0.23, "optB86b-vdW": -0.19}}, "agreement": "r²SCAN, PBEsol, RPBE and optB86b-vdW put its value against pure Al from -0.25 to -0.12 eV, a spread of 108% of r²SCAN's value.", "in r²SCAN": {"guest's nearest atoms' distances, Å": {"Al": [2.66, 2.66, 2.66, 2.66, 2.78, 2.78, 2.78, 2.78], "Ti": [2.9, 2.9, 2.91, 2.91]}, "guest's Bader charge, e": -2.22, "guest's Bader volume, Å³": 24.4, "guest's moment, μB": 0.0, "relaxation volume, Å³": -0.2, "those distances in the perfect crystal, Å": {"Al": [2.71, 2.71, 2.71, 2.71, 2.87, 2.87, 2.87, 2.87], "Ti": [2.87, 2.87, 2.87, 2.87]}, "guest's distance from the site, Å": 0.0, "largest move of a host atom, Å": 0.1, "strain energy of the fixed cell, eV": 0.0, "atoms around the guest (x y z from it, Å)": "Al 1.88 -1.88 0.00; Al -1.88 1.88 0.00; Al 1.88 1.88 0.00; Al -1.88 -1.88 0.00; Al 0.00 1.87 2.05; Al 0.00 -1.87 2.05; Al 1.87 0.00 -2.06; Al -1.87 0.00 -2.06; Ti -1.95 0.00 2.15; Ti 1.95 0.00 2.15; Ti 0.00 1.95 -2.16; Ti 0.00 -1.95 -2.16", "each Wyckoff site's energy over the lowest, with the quicker settings, eV": [["2b", 0.75], ["4d", 0.0]]}}}, "compared": {"Ti-rich": {"lowest of these sites": {"r²SCAN": "Al site", "PBEsol": "Al site", "RPBE": "Al site", "optB86b-vdW": "Al site"}, "each route's highest saddle over the guest on its lowest site, eV": {"by Al vacancies": {"r²SCAN": 3.04, "PBEsol": 3.01, "RPBE": 2.72, "optB86b-vdW": 2.82}}}, "Al-rich": {"lowest of these sites": {"r²SCAN": "Ti site", "PBEsol": "Ti site", "RPBE": "Ti site", "optB86b-vdW": "Ti site"}, "each route's highest saddle over the guest on its lowest site, eV": {"by Al vacancies": {"r²SCAN": 4.79, "PBEsol": 4.61, "RPBE": 4.29, "optB86b-vdW": 4.44}}}}, "notes_on_the_results": {"doubts": ["The route by Al vacancies has doubts, which its own record lists."]}, "run_times": ["r²SCAN relaxation of the perfect supercell, in our DFT code (108 atoms): 36 s on 16 vCPUs (AMD EPYC).", "r²SCAN single points at the full cutoff, on the fine mesh with a search for lower electronic states, and on the coarse mesh, in our DFT code, 3 runs (108 atoms): 503 to 1,531 s each on 16 vCPUs (AMD EPYC, Intel Xeon).", "single points in PBEsol, RPBE, optB86b-vdW, in our DFT code, 3 runs (108 atoms): 72 to 177 s each on 8 vCPUs (AMD EPYC).", "relaxations of a reference crystal or molecule in each functional, in our DFT code, 8 runs (1 to 4 atoms): 5 to 43 s each on 8 vCPUs (AMD EPYC, Intel Xeon).", "a search for single sites' forms with the learned potential PET-MAD-S 1.6, which only proposes structures, 2 runs (108 atoms): 82 to 127 s each on 4 vCPUs (AMD EPYC).", "r²SCAN relaxations of one site, in our DFT code, 2 runs (108 atoms): 60 to 116 s each on 8 vCPUs (AMD EPYC)."]}